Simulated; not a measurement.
{"formula": "Pd6Pt2Al", "space_group": "C2/m", "property": "relaxed structure and formation energy", "method": {"name": "r²SCAN", "program": "dft", "known_error": "On alloys and other crystals with few anions or none in our tests, it missed measured formation enthalpies by 0.05 eV per atom and volumes by 1.5% on average. Its competing phases and elements may have used any of our builds. Put on one zero, their energies agreed within 0.13 meV per atom in nine of ten, but about one magnetic run in fifty ended in another state."}, "notes": ["A learned potential took the relaxation's first steps, and DFT finished it. No distortion of lower symmetry was looked for, except any that an order of spins or orbitals brings, so the crystal may be unstable against one.", "The values with spin–orbit coupling rest on a further run, with no atom moved. All the others leave it out.", "The hull is built from a list of measured and predicted phases of these elements, in the same method. Most of those were relaxed by a learned potential and then loosely by DFT, which in a few left the potential's cell as it was.", "In our tests the cohesive energies of 22 transition metals missed by 0.4 eV per atom on average, and a compound carries its elements' errors in proportion.", "The states at the Fermi level are averaged over about 0.1 eV.", "A label such as Pd1 counts that element's sites, in the structure's order.", "The formation energy is relative to fcc Pd (ferromagnetic in r²SCAN, unlike the real metal; the moments lower that metal by about 10 meV per Pd atom), fcc Pt and fcc Al."], "structure": {"cell": {"a": 13.956, "b": 2.814, "c": 7.015, "beta": 104.54}, "sites": [["Pd", "4i", 0.0831, 0, 0.6597], ["Pd", "4i", 0.3408, 0, 0.0071], ["Pd", "4i", 0.422, 0, 0.6914], ["Pt", "4i", 0.2491, 0, 0.3312], ["Al", "2a", 0, 0, 0]], "relaxed_in": "r²SCAN", "before_relaxation": {"source": "a calculated one from the Alexandria database", "space_group": "C2/m", "cell": {"a": 14.11, "b": 2.834, "c": 7.083, "beta": 104.56}, "sites": [["Pd", "4i", 0.0828, 0, 0.6591], ["Pd", "4i", 0.3407, 0, 0.0074], ["Pd", "4i", 0.4216, 0, 0.6916], ["Pt", "4i", 0.2492, 0, 0.3311], ["Al", "2a", 0, 0, 0]]}}, "values": {"formation_energy_eV_per_atom": -0.289, "energy_above_hull_meV_per_atom": 39, "cohesive_energy_eV_per_atom": 4.68, "band_gap_eV": 0.0, "states_at_fermi_level_per_eV_per_atom": 1.18, "unenhanced_sommerfeld_coefficient_mJ_per_K2_per_mol_of_atoms": 2.79, "density_g_per_cm3": 13.15, "volume_Å3_per_atom": 14.82, "magnetic_order": "none", "formation_energy_with_spin_orbit_eV_per_atom": -0.289, "band_gap_with_spin_orbit_eV": 0.0, "states_at_fermi_level_with_spin_orbit_per_eV_per_atom": 1.1, "dimensions_of_bonding": 3, "is_polar": false, "nearest_neighbours_Å": {"Pd–Al": 2.58, "Pd–Pd": 2.71, "Pd–Pt": 2.72}, "neighbours": {"Pd1": "9 Pd at 2.71 to 2.82 Å, 2 Pt at 2.72 Å and 1 Al at 2.90 Å [anticuboctahedron]", "Pd2": "2 Al at 2.64 Å, 7 Pd at 2.71 to 2.88 Å and 3 Pt (2 at 2.77 and 1 at 2.88 Å) [cuboctahedron]", "Pd3": "2 Al at 2.58 Å, 7 Pd at 2.71 to 2.82 Å and 3 Pt (2 at 2.74 and 1 at 3.02 Å)", "Pt": "8 Pd at 2.72 to 3.02 Å and 4 Pt (2 at 2.75 and 2 at 2.81 Å) [anticuboctahedron]", "Al": "10 Pd (4 at 2.58, 4 at 2.64 and 2 at 2.90 Å) and 2 Al at 2.81 Å [cuboctahedron]"}, "shortest_distances_of_other_pairs_Å": {"Pt–Al": 3.66}, "lowest_mixture_of_other_formulas": [{"formula": "Pd5Al", "space_group": "Pnma", "share_of_atoms": 0.481, "formation_energy_eV_per_atom": -0.463, "structure_is_from": "the Materials Project"}, {"formula": "Pd3Pt", "space_group": "Cmmm", "share_of_atoms": 0.272, "formation_energy_eV_per_atom": -0.026, "structure_is_by_analogy": true}, {"formula": "Pd2Pt5Al", "space_group": "I4/mmm", "share_of_atoms": 0.247, "formation_energy_eV_per_atom": -0.395, "structure_is_by_analogy": true}], "energy_above_that_mixture_meV_per_atom": 39}, "notes_on_the_results": {"notes": ["Another structure of this formula, one built by analogy with a form of MgPd₆Pt₂, in space group P4_2/mnm, lies 33 meV per atom below the crystal. That structure has a formation energy of −0.321 eV per atom and 14.8 Å³ per atom, and is listed with 18 atoms in its primitive cell. On its own mesh of k-points, that structure's gap is zero in r²SCAN.", "No lower state came from starting with parallel or opposed spins."]}, "run_times": {"relaxation_and_ground_state": ["The learned potential PET-MAD, first guess at the structure, which DFT may not use (9 atoms): 16 s on 4 vCPUs (AMD EPYC).", "r²SCAN single point, 17 runs (9 atoms): from 20 s (240 k-points, light settings) to 84 s (240 k-points, spin-polarised, light settings) on 4 vCPUs (Intel Xeon), summing to 13 min.", "r²SCAN single point, 5 runs: from 19 s (9 atoms, 648 k-points) to 49 s (18 atoms, 147 k-points, spin-polarised, light settings) on 16 vCPUs (Intel Xeon), summing to 3.2 min.", "r²SCAN relaxation, 2 runs (9 atoms): 24 s (360 k-points, 6 steps) and 29 s (648 k-points, 5 steps) on 16 vCPUs (Intel Xeon).", "r²SCAN single point with band energies (9 atoms, 400 k-points, bands at 414 k-points): 26 s on 16 vCPUs (Intel Xeon).", "r²SCAN single point with density of states (9 atoms, 180 k-points, 1,440-point k-mesh for the density of states): 18 s on 16 vCPUs (Intel Xeon).", "r²SCAN+SOC single point with density of states (9 atoms, 180 k-points, 1,440-point k-mesh for the density of states): 34 s on 16 vCPUs (AMD EPYC).", "Together these used 2.3 vCPU-hours."]}}